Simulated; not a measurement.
{"fragment": "H", "formula": "H", "covered_by": "N*, 16 in the cell, or 11.8 a nm²", "face": "Mo₃Si(110)", "about": "Part of a network of reactions for the thermal atomic layer deposition of Mo3Si on itself. The slab was cut from the crystal at rev-vdW-DF2's lattice (a = 4.891 Å), and is 6.7 Å thick, with its lowest 44% of atoms held and Si outermost. In rev-vdW-DF2 it had the lowest surface energy of 15 endings of 5 low-index faces that aren't polar, each in its smallest cell, at chemical potentials midway between those of the film's equilibria with its two neighbouring solids. In rev-vdW-DF2's tests of this slab with Cl, CO and an adatom, a finer k-mesh than the energies' moved an energy of adsorption by up to 0.008 eV (0.5%), a wider cell (where the site was the same) by 0.005 eV (0.3%), and more held layers by 0.05 eV (3.1%), where the percentages are of those energies' mean size.", "method": "Plane-wave PAW DFT in our DFT code. rev-vdW-DF2 made the structures and vibrations, from starts that learned potentials proposed, and r²SCAN+rVV10, optB88-vdW and RPBE are single points on those structures. optB88-vdW is close kin to rev-vdW-DF2, so their agreement shows little. RPBE has no dispersion, so it binds large fragments too weakly, to the slab and to each other. A star marks what is adsorbed. Energies are electronic, with no zero-point energy unless they say so. PET-MAD ran with D3 dispersion. The slab is Mo48Si24, with its lowest 32 atoms held, in a cell of 1.35 nm² by 22.5 Å, with a dipole correction. Its k-mesh is 2×2 shifted for structures and 3×3 shifted for energies, which are extrapolated from a Gaussian smearing of 0.2 eV. Each energy had a search for lower electronic states. rev-vdW-DF2's also tested for a magnet, and the other methods have spin only where it found one. In a bond or a structure the slab's atoms are marked (s) and the layer's (l), and z is from the slab's highest atom under the layer alone. Atoms count as bonded within 1.22 times the sum of their covalent radii plus 0.1 Å, and hollows of different stacking aren't told apart. Wavenumbers are with the slab held still, so by the reduced mass the stretch of a bond to one of its atoms is too low, by up to about half where that atom is much the lighter. The layer is held still too, so the stretch of a heavy atom's bond to one of its light atoms can be several times too low. The layer's copies are spectators, and whatever the equation names is added to them. Every structure has that same count, which stay whole on the slab but are arranged anew, and its energy is taken against the layer alone, as its own search arranged it, which needn't be the lowest way. What is added can squeeze the spectators into the rest of a small cell, which can cost more than on a wide face at this coverage. Only a metal atom that is added, bare or in a complex, may bond to spectators, and not if one of its ligands is their like. Any other bond to one counts as another species, and so as another step. Whether such a layer would form, or last at a process's temperature, isn't tested here.", "the_layer_alone_in_rev-vdW-DF2": {"copies_by_their_bonds": {"N to 2 Mo and 2 Si": 7, "N to 2 Mo and 1 Si": 3, "N to 4 Mo": 2, "N to 1 Mo and 1 Si": 2, "N to 3 Mo and 1 Si": 2}, "copies_under_a_slab_atom": 1, "it_rebuilds_the_face": "It moves atoms of the slab by up to about 1.5 Å."}, "known_errors": ["Against 9 binding energies of H, O and small molecules on Ru, Rh and Ir, derived from measurements, the mean absolute error was 0.33 eV (29% of the mean size) in rev-vdW-DF2, 0.49 (43%) in r²SCAN+rVV10, 0.33 (29%) in optB88-vdW and 0.29 (25%) in RPBE. In rev-vdW-DF2, all of them were too strong. RPBE's error is mostly that of NH₃ and two alkanes, which it binds too weakly or not at all. In rev-vdW-DF2, 7 differences between them of over 0.2 eV (0.61 on average) were 25% off, and 100% had the right sign. So rev-vdW-DF2 missed our pass mark (0.2 eV and 25%, with differences under 50% off and 85% right in sign). Trends between faces are barely tested. No measured case had a halogen, a precursor or a large ligand, or was on Mo or a compound.", "That check is of clean faces. Among spectators only two values were checked, water's binding among O on Ru and CO's barrier to burning among O on Rh (with 0.44 of a layer, against the measured 0.5), and the mean absolute error was 0.18 eV (20% of the mean size) in rev-vdW-DF2, 0.33 (37%) in r²SCAN+rVV10, 0.18 (21%) in optB88-vdW and 0.27 (30%) in RPBE. These are too few for a pass.", "A lower arrangement may exist. A fragment that is no step's reactant has seldom had such a start.", "Of 161 random states and tops on covered faces, a search twice as long from another seed found one lower by over 0.1 eV for 29 (18%), by 1.12 eV at most, and only a higher one for 25. It found one for 1 of the 2 that had none.", "In 14 random cases with no spin in the narrower cells, VASP's r²SCAN+rVV10 gave the saddles' heights over their two ends within 0.008 eV of this program's on average (1.0% of their mean size), and 0.04 eV at worst."], "search": "The learned potential PET-MAD relaxed 120 starts, and then 96 changes to the lowest. Some were set aside, as two spectators came within bonding distance (12 starts); it bonded to a spectator (6 starts); one of the slab's atoms left its site (1 start). Another learned potential relaxed the lowest again. DFT relaxed 2 of the proposed structures.", "reaction": "0.5 H2(g) → H*", "its_energy_eV": {"covered": {"rev-vdW-DF2": -1.05, "r²SCAN+rVV10": -1.07, "optB88-vdW": -1.17, "RPBE": -0.92, "range": "0.25 eV, 24% of their mean size (0.12 eV without RPBE)", "signs": "agree"}, "clean": {"rev-vdW-DF2": -0.09, "r²SCAN+rVV10": -0.14, "optB88-vdW": -0.02, "RPBE": 0.07}}, "rise_from_the_clean_face_eV": {"rev-vdW-DF2": -0.96, "r²SCAN+rVV10": -0.93, "optB88-vdW": -1.15, "RPBE": -0.99, "range": "0.22 eV, 22% of their mean size (0.22 eV without RPBE)", "signs": "agree"}, "in_rev-vdW-DF2": {"bonded": "H to 1 Si", "bonded_on_the_clean_face": "H to 3 Mo", "bonds_to_the_slab_Å": {"H1–Si(s)": [1.49]}, "bader_charge_e": -0.65, "work_function_eV": {"the_layer_alone": 5.0, "with_it": 4.98}, "wavenumbers_cm-1": "701 737 2140", "to_the_nearest_spectators_Å": ["H1–N(l) 2.68", "H1–N(l) 2.69", "H1–N(l) 2.73"], "structure_Å": "H1 0.00 0.00 1.57; Si(s) -0.39 -0.09 0.14; N(l) 0.77 0.72 -0.89; N(l) -0.52 -1.81 -0.35; N(l) -1.94 0.60 -0.25"}, "notes_on_the_results": {"doubts": ["H*, with the layer, moves an atom of the slab by about 1.46 Å, so it doesn't simply lie on the face as that was cut."]}, "run_times": ["a search for a fragment's layers with the learned potential PET-MAD (100 atoms): 3,204 s on 16 vCPUs (AMD EPYC).", "anneals by molecular dynamics, and relaxations with a learned potential, and not DFT (88 atoms): 120 s on one shared H100.", "relaxations with a learned potential, and not DFT, 2 runs (88 to 89 atoms): 1 to 2 s each on one shared H100.", "rev-vdW-DF2 relaxation of a slab in our DFT code, 7 runs (88 to 89 atoms): 122 to 211 s each on 16 vCPUs (AMD EPYC, Intel Xeon).", "rev-vdW-DF2 single point on a slab in our DFT code, with a search for lower electronic states, 3 runs (88 to 89 atoms): 44 to 701 s each on 16 vCPUs (AMD EPYC, Intel Xeon).", "a search for a fragment's poses with the learned potential PET-MAD (73 atoms): 51 s on 16 vCPUs (AMD EPYC).", "a search for a fragment's poses among spectators with the learned potential PET-MAD (89 atoms): 1,151 s on 16 vCPUs (Intel Xeon).", "r²SCAN+rVV10 single point on a slab in our DFT code, with a search for lower electronic states, 2 runs (88 to 89 atoms): 157 to 256 s each on 16 vCPUs (AMD EPYC).", "optB88-vdW single point on a slab in our DFT code, with a search for lower electronic states, 2 runs (88 to 89 atoms): 60 to 116 s each on 16 vCPUs (AMD EPYC, Intel Xeon).", "RPBE single point on a slab in our DFT code, with a search for lower electronic states, 2 runs (88 to 89 atoms): 55 to 63 s each on 16 vCPUs (AMD EPYC).", "rev-vdW-DF2 force constants of an adsorbate by finite differences in our DFT code (89 atoms): 147 s on 16 vCPUs (Intel Xeon)."]}